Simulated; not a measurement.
{"formula": "YTa2CrC4", "space_group": "Cmcm", "property": "magnetic ordering temperature, exchange couplings and magnons", "method": {"name": "r²SCAN linear response, with a classical Monte Carlo", "program": "The DFT code and UppASD 6.0.2"}, "notes": ["The spins are turned slightly, with all the electrons free to relax, and the energy is mapped on E = −Σ J e·e over pairs of unit vectors, so a positive J favours parallel spins.", "The Curie–Weiss temperature is much rougher than an ordering temperature, and can have the wrong sign where couplings compete.", "A coupling's neighbours are the number of such pairs that an atom of its first site has, on average.", "The values leave out spin–orbit coupling.", "The remaining notes are on the crystal's structure and ground state.", "r²SCAN puts the magnetic metals Cr, Fe and Co too low in energy beside many of their compounds, so one that has been made can seem unstable, most of all where that element is among its competing phases.", "r²SCAN can give a metal moments that are too large, or that the real one lacks, and can choose the wrong order."], "caution": "Some of these results are doubtful; see the notes after them.", "values": {"neel_temperature_K": 268, "mean_field_temperature_K": 372, "curie_weiss_temperature_K": 90, "model_keeps_the_order": true, "magnon_bandwidth_meV": 393, "fastest_magnon_speed_km_per_s": 89, "slowest_magnon_speed_km_per_s": 45, "mean_spins_with_what_they_induce_μB": {"Cr": 0.77}, "chief_couplings": [{"pair": "Cr–Cr", "distance_Å": 3.2, "neighbours": 2, "spins": "parallel", "J_meV": 26.5}, {"pair": "Cr–Cr", "distance_Å": 6.01, "neighbours": 4, "spins": "opposed", "J_meV": -6.6}, {"pair": "Cr–Cr", "distance_Å": 6.4, "neighbours": 2, "spins": "parallel", "J_meV": -0.8}, {"pair": "Cr–Cr", "distance_Å": 7.32, "neighbours": 4, "spins": "parallel", "J_meV": 1.3}, {"pair": "Cr–Cr", "distance_Å": 7.32, "neighbours": 4, "spins": "opposed", "J_meV": -0.6}, {"pair": "Cr–Cr", "distance_Å": 7.52, "neighbours": 4, "spins": "opposed", "J_meV": -0.7}, {"pair": "Cr–Cr", "distance_Å": 9.75, "neighbours": 4, "spins": "opposed", "J_meV": -1.1}]}, "structure": {"cell": {"a": 3.202, "b": 11.041, "c": 10.956}, "sites": [["Y", "4c", 0, 0.1025, 0.25], ["Ta", "8f", 0, 0.37, 0.0417], ["Cr", "4c", 0, 0.8353, 0.25], ["C", "4a", 0, 0, 0], ["C", "4c", 0, 0.4295, 0.25], ["C", "8f", 0, 0.2639, 0.6159]], "relaxed_in": "r²SCAN", "starting_structure": "a calculated one from the Alexandria database"}, "ground_state": {"method": "r²SCAN", "program": "dft", "energy_above_hull_meV_per_atom": 51, "magnetic_order": "antiferromagnetic"}, "notes_on_the_results": {"notes": ["In this calculation it is a metal.", "All of one atom's couplings add up to: Cr +96.2 meV. In such a sum each counts as positive where it favours this order. The model fades them out between 12 and 24 Å, and each sum is of the faded ones, though the chief couplings are given whole. In the model, parallel spins lie 36 meV per spin above this order, with the structure held.", "In the model this order is stable against every small turn, so no spiral, canting or other order lies lower.", "Moments this small change their size as they turn, which the model leaves out, so the temperatures may be wrong by a factor of two or more.", "The magnons are from linear spin-wave theory without anisotropy. The higher magnons would be broadened by the electrons' spin flips. The model holds these small moments at a fixed size, so its magnons may be far off.", "The response is on a k-mesh of 625 points, with a smearing of 0.1 eV.", "A metal's distant couplings converge slowly. In our test on 142 metals of up to 16 atoms, by the force theorem, a k-mesh 1.5 times as fine, with the couplings faded out by 36 Å, changed the mean-field temperature by a median 1%. It changed those stiffnesses and magnon speeds that we would give as values by a median 3%, and one in ten by over 14%, and it reversed the order's stability against small turns in 9 of the metals."]}, "run_times": {"this_property": ["r²SCAN single point (16 atoms, 80 k-points, spin-polarised, light settings): 19 s on 4 vCPUs (Intel Xeon).", "r²SCAN single point with exchange couplings (16 atoms, 625 k-points, spin-polarised): 17 min on 16 vCPUs (Intel Xeon).", "UppASD, classical Heisenberg Monte Carlo temperature scan with the model's ground state and spin waves (2 spins and 584 couplings per cell, supercells of some thousands of spins): 5.0 min on 2 vCPUs (AMD EPYC).", "Together these used 4.7 vCPU-hours."]}}